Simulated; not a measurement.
{"formula": "PbNpBr6", "space_group": "R-3", "property": "magnetic ground state among collinear orders", "method": {"name": "r²SCAN+rVV10", "program": "dft", "known_error": "On compounds of Ce, Yb and the actinides in our tests, it told rightly whether a magnet has a net moment or is an antiferromagnet in 29 of 41, and gave moments to 30 of 43 that have no magnetic order."}, "notes": ["The moments are spins alone, and a site's is that within a sphere whose radius is about 0.4 of its atom's shortest bond.", "The values with spin–orbit coupling rest on a further run, with no atom moved and the spins started along c. All the others leave it out. A small change in an actinide's spin doesn't show that the coupling matters little.", "A partly filled 5f shell has several states in r²SCAN, and a calculation can end in one that is up to 0.1 eV per atom above the lowest, with another gap and another ranking of the magnetic orders.", "The moments on neptunium are the spins alone, without the orbital moment, which opposes the spin and is usually as large or larger. The real moments on neptunium, and their order, may be quite different, or they may vanish.", "r²SCAN puts the filled 5f levels of neptunium too high and the empty ones too low, so the real gap may be much wider than r²SCAN's, as it was by 1.5 to 2 eV in our tests of three dioxides.", "With spin–orbit coupling a gap in r²SCAN+rVV10 is usually too narrow, so it needn't be nearer the real one than the gap without."], "caution": "Some of these results are doubtful; see the notes after them.", "structure": {"cell": {"a": 6.979, "c": 19.492}, "sites": [["Pb", "3a", 0, 0, 0], ["Np", "3b", 0, 0, 0.5], ["Br", "18f", -0.006, 0.3562, 0.086]], "relaxed_in": "r²SCAN+rVV10", "starting_structure": "a calculated one from the Alexandria database"}, "values": {"magnetic_order": "ferromagnetic", "kind_of_order_is_decided_in_this_method": false, "net_moment_μB_per_formula_unit": 3.0, "magnetisation_T": 0.13, "site_moments_μB": {"Np": 2.98, "Br": -0.03}, "with_spin_orbit": {"sizes_of_spin_moments_μB": {"Np": 2.82}, "net_spin_moment_μB_per_formula_unit": 2.88}, "without_it_on_the_same_k_points": {"sizes_of_spin_moments_μB": {"Np": 2.98}, "net_spin_moment_μB_per_formula_unit": 3.0}, "list_of_orders": [{"order": "parallel spins", "energy_meV_per_magnetic_atom": 0}, {"order": "spins opposed in 2/3 of the Np–Np pairs at 6.98 Å and 2/3 at 7.65 Å", "energy_meV_per_magnetic_atom": 0.4}, {"order": "spins opposed in none of the Np–Np pairs at 6.98 Å and all at 7.65 Å", "energy_meV_per_magnetic_atom": 1.0}, {"order": "spins opposed in 2/3 of the Np–Np pairs at 6.98 Å and 1/3 at 7.65 Å", "energy_meV_per_magnetic_atom": 1.1}]}, "ground_state": {"method": "r²SCAN+rVV10", "program": "dft", "energy_above_hull_meV_per_atom": 0}, "notes_on_the_results": {"notes": ["By their coarse meshes of k-points, the list's energies can be several meV off.", "The magnetic order is undecided, since the lowest states are too close to rank with confidence. One of them has opposed spins and no net moment, and the values are for another.", "This is the lowest state found from five collinear starts. The list's distances and energies, per Np, are from rougher runs with fewer k-points, on the structure relaxed from parallel spins. With the full k-points, and relaxed only where that promised a gain, the best other state lies 0.4 meV per Np higher. The gap depends on the order: in r²SCAN+rVV10 and on the same k-points, another state, with opposed spins and no net moment, has a gap that is 0.07 eV wider. In the rougher runs, an opposed order at +1.0 meV per Np has a gap in r²SCAN+rVV10 that is 0.21 eV wider than parallel spins'. The list leaves out the state without moments, which lies at +2494."]}}